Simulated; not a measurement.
{"series": "recombinative desorption, as the site changes (reaction: Br* + H* → HBr(g); crystal: Ge; face: (001)-2×1; cover of the other sites: none; site's atoms: Ge and Sn)", "what_changes": "the site", "about": "These values are gathered from the members' own records, and the series may have further members that aren't given here. A pair of members is compared in the methods that have both. The methods disagree on it if two put it in opposite orders, each by more than any stated margin, and it's otherwise too close to tell if one is within that margin. Signs are counted likewise. A percentage is null where the mean size is within the margin. Agreement between methods doesn't show that they're right.", "quantities": [{"quantity": "the barrier from the lowest earlier minimum on the surface to the saddle, in eV", "methods_and_checks": ["Plane-wave PAW DFT on slabs in the DFT code, with no zero-point terms. A learned potential proposed the structures, r²SCAN+rVV10 converged them, and any other method is a single point on those. This sort of step missed our check against measurements. Against 6 measured barriers to the desorption of H₂ from Si, Ge and diamond, and of HCl and HBr from Ge, with zero-point terms added and the lowest of our mechanisms for each, r²SCAN+rVV10 was off by 0.33 eV on average (15% of their mean size), and too high in 4. On the same structures the error was 0.34 eV (15%) in HSE06-D3(BJ), 0.43 eV (19%) in rev-vdW-DF2, 0.49 eV (21%) in RPBE. Of 8 differences over 0.3 eV between those cases, r²SCAN+rVV10 had the right sign in 8, and was off by 0.63 eV (39%) on average. Most of the references rest on desorption peaks with an assumed prefactor, and are uncertain by about 15%. The largest misses, on diamond, are each for one mechanism. RPBE has no dispersion term, so can put a state that dispersion binds, as it does a large adsorbed molecule, far too high. The methods' agreement is therefore also counted without it."], "members": [{"member": "at facing atoms of two dimer rows (Ge–Br and Sn–H)", "r²SCAN+rVV10": 0.99, "HSE06-D3(BJ)": 0.97, "rev-vdW-DF2": 0.76, "RPBE": 0.8}, {"member": "at neighbouring atoms of two dimers in one row (Ge–Br and Sn–H)", "note": "No path was found."}, {"member": "at the two atoms of one dimer (Ge–Br and Sn–H)", "r²SCAN+rVV10": 1.41, "HSE06-D3(BJ)": 1.46, "rev-vdW-DF2": 1.17, "RPBE": 1.19}], "agreement": {"margin": 0.03, "all methods but RPBE": {"on_each_member's_sign": {"agree": 2, "disagree": 0}, "on_each_pair's_order": {"agree": 1, "disagree": 0}}, "all methods": {"on_each_member's_sign": {"agree": 2, "disagree": 0}, "on_each_pair's_order": {"agree": 1, "disagree": 0}}, "HSE06-D3(BJ) against r²SCAN+rVV10": {"on_each_member's_sign": {"agree": 2, "disagree": 0}, "on_each_pair's_order": {"agree": 1, "disagree": 0}, "mean_difference": 0.015, "mean_absolute_difference_as_percent_of_the_mean_size": 2.9, "mean_absolute_difference_in_changes_between_members_as_percent_of_their_mean_size": 16.7}, "rev-vdW-DF2 against r²SCAN+rVV10": {"on_each_member's_sign": {"agree": 2, "disagree": 0}, "on_each_pair's_order": {"agree": 1, "disagree": 0}, "mean_difference": -0.235, "mean_absolute_difference_as_percent_of_the_mean_size": 19.6, "mean_absolute_difference_in_changes_between_members_as_percent_of_their_mean_size": 2.4}, "RPBE against r²SCAN+rVV10": {"on_each_member's_sign": {"agree": 2, "disagree": 0}, "on_each_pair's_order": {"agree": 1, "disagree": 0}, "mean_difference": -0.205, "mean_absolute_difference_as_percent_of_the_mean_size": 17.1, "mean_absolute_difference_in_changes_between_members_as_percent_of_their_mean_size": 7.1}}}, {"quantity": "the largest rise on the whole way from the reactants to the products, any desorption included, in eV", "methods_and_checks": ["Plane-wave PAW DFT on slabs in the DFT code, with no zero-point terms. A learned potential proposed the structures, r²SCAN+rVV10 converged them, and any other method is a single point on those. This sort of step missed our check against measurements. Against 6 measured barriers to the desorption of H₂ from Si, Ge and diamond, and of HCl and HBr from Ge, with zero-point terms added and the lowest of our mechanisms for each, r²SCAN+rVV10 was off by 0.33 eV on average (15% of their mean size), and too high in 4. On the same structures the error was 0.34 eV (15%) in HSE06-D3(BJ), 0.43 eV (19%) in rev-vdW-DF2, 0.49 eV (21%) in RPBE. Of 8 differences over 0.3 eV between those cases, r²SCAN+rVV10 had the right sign in 8, and was off by 0.63 eV (39%) on average. Most of the references rest on desorption peaks with an assumed prefactor, and are uncertain by about 15%. The largest misses, on diamond, are each for one mechanism. RPBE has no dispersion term, so can put a state that dispersion binds, as it does a large adsorbed molecule, far too high. The methods' agreement is therefore also counted without it."], "members": [{"member": "at facing atoms of two dimer rows (Ge–Br and Sn–H)", "r²SCAN+rVV10": 1.45, "HSE06-D3(BJ)": 1.42, "rev-vdW-DF2": 1.15, "RPBE": 0.8}, {"member": "at neighbouring atoms of two dimers in one row (Ge–Br and Sn–H)", "note": "No path was found."}, {"member": "at the two atoms of one dimer (Ge–Br and Sn–H)", "r²SCAN+rVV10": 1.75, "HSE06-D3(BJ)": 1.77, "rev-vdW-DF2": 1.41, "RPBE": 1.19}], "agreement": {"margin": 0.03, "all methods but RPBE": {"on_each_member's_sign": {"agree": 2, "disagree": 0}, "on_each_pair's_order": {"agree": 1, "disagree": 0}}, "all methods": {"on_each_member's_sign": {"agree": 2, "disagree": 0}, "on_each_pair's_order": {"agree": 1, "disagree": 0}}, "HSE06-D3(BJ) against r²SCAN+rVV10": {"on_each_member's_sign": {"agree": 2, "disagree": 0}, "on_each_pair's_order": {"agree": 1, "disagree": 0}, "mean_difference": -0.005, "mean_absolute_difference_as_percent_of_the_mean_size": 1.6, "mean_absolute_difference_in_changes_between_members_as_percent_of_their_mean_size": 16.7}, "rev-vdW-DF2 against r²SCAN+rVV10": {"on_each_member's_sign": {"agree": 2, "disagree": 0}, "on_each_pair's_order": {"agree": 1, "disagree": 0}, "mean_difference": -0.32, "mean_absolute_difference_as_percent_of_the_mean_size": 20.0, "mean_absolute_difference_in_changes_between_members_as_percent_of_their_mean_size": 13.3}, "RPBE against r²SCAN+rVV10": {"on_each_member's_sign": {"agree": 2, "disagree": 0}, "on_each_pair's_order": {"agree": 1, "disagree": 0}, "mean_difference": -0.605, "mean_absolute_difference_as_percent_of_the_mean_size": 37.8, "mean_absolute_difference_in_changes_between_members_as_percent_of_their_mean_size": 30.0}}}, {"quantity": "the reaction energy, in eV", "methods_and_checks": ["Plane-wave PAW DFT on slabs in the DFT code, with no zero-point terms. A learned potential proposed the structures, r²SCAN+rVV10 converged them, and any other method is a single point on those. This sort of step missed our check against measurements. Against 6 measured barriers to the desorption of H₂ from Si, Ge and diamond, and of HCl and HBr from Ge, with zero-point terms added and the lowest of our mechanisms for each, r²SCAN+rVV10 was off by 0.33 eV on average (15% of their mean size), and too high in 4. On the same structures the error was 0.34 eV (15%) in HSE06-D3(BJ), 0.43 eV (19%) in rev-vdW-DF2, 0.49 eV (21%) in RPBE. Of 8 differences over 0.3 eV between those cases, r²SCAN+rVV10 had the right sign in 8, and was off by 0.63 eV (39%) on average. Most of the references rest on desorption peaks with an assumed prefactor, and are uncertain by about 15%. The largest misses, on diamond, are each for one mechanism. RPBE has no dispersion term, so can put a state that dispersion binds, as it does a large adsorbed molecule, far too high. The methods' agreement is therefore also counted without it."], "members": [{"member": "at facing atoms of two dimer rows (Ge–Br and Sn–H)", "r²SCAN+rVV10": 1.45, "HSE06-D3(BJ)": 1.42, "rev-vdW-DF2": 1.15, "RPBE": 0.78}, {"member": "at neighbouring atoms of two dimers in one row (Ge–Br and Sn–H)", "r²SCAN+rVV10": 1.56, "HSE06-D3(BJ)": 1.56, "rev-vdW-DF2": 1.25, "RPBE": 0.87}, {"member": "at the two atoms of one dimer (Ge–Br and Sn–H)", "r²SCAN+rVV10": 1.75, "HSE06-D3(BJ)": 1.77, "rev-vdW-DF2": 1.41, "RPBE": 1.06}], "agreement": {"margin": 0.03, "all methods but RPBE": {"on_each_member's_sign": {"agree": 3, "disagree": 0}, "on_each_pair's_order": {"agree": 3, "disagree": 0}}, "all methods": {"on_each_member's_sign": {"agree": 3, "disagree": 0}, "on_each_pair's_order": {"agree": 3, "disagree": 0}}, "HSE06-D3(BJ) against r²SCAN+rVV10": {"on_each_member's_sign": {"agree": 3, "disagree": 0}, "on_each_pair's_order": {"agree": 3, "disagree": 0}, "mean_difference": -0.00333, "mean_absolute_difference_as_percent_of_the_mean_size": 1.1, "mean_absolute_difference_in_changes_between_members_as_percent_of_their_mean_size": 16.7}, "rev-vdW-DF2 against r²SCAN+rVV10": {"on_each_member's_sign": {"agree": 3, "disagree": 0}, "on_each_pair's_order": {"agree": 3, "disagree": 0}, "mean_difference": -0.317, "mean_absolute_difference_as_percent_of_the_mean_size": 20.0, "mean_absolute_difference_in_changes_between_members_as_percent_of_their_mean_size": 13.3}, "RPBE against r²SCAN+rVV10": {"on_each_member's_sign": {"agree": 3, "disagree": 0}, "on_each_pair's_order": {"agree": 3, "disagree": 0}, "mean_difference": -0.683, "mean_absolute_difference_as_percent_of_the_mean_size": 43.1, "mean_absolute_difference_in_changes_between_members_as_percent_of_their_mean_size": 6.7}}}]}